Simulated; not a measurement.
{"formula": "Zn2SiS4", "space_group": "I-42m", "property": "second-order optical susceptibility", "method": {"name": "r²SCAN perturbation theory to third order, for the electrons at low frequency with the ions held", "program": "The DFT code, with our own scripts for the figures over directions", "known_error": "In our tests on 17 crystals with gaps over 1.5 eV in r²SCAN, a main entry was typically 15% from the one measured with infrared light and at worst 3 times it, in NaNO₂, and small entries were far rougher."}, "notes": ["The response has local fields but no excitons, and keeps r²SCAN's own gap, which is about 3.6 eV on its k-mesh, though a mesh can miss the band edges.", "d is half of χ⁽²⁾, in Voigt's notation with x, y and z along a, b and c. Symmetry, and Kleinman's at low frequency, gives the entries that aren't listed, and all change sign in the inverted crystal.", "A powder's d is Kurtz and Perry's root mean square over orientations, which ignores phase matching. The largest d is a size, without its sign.", "Miller's ratio is the powder's d over the cube of the mean linear susceptibility.", "The remaining notes are on the crystal's structure and ground state.", "The gap in r²SCAN is typically 20 to 30% too narrow, by our tests."], "values": {"powder_d_pm_per_V": 9.82, "largest_d_with_pump_and_harmonic_polarised_alike_pm_per_V": 13.4, "light_polarised_for_that_d": "at θ = 55° from z and φ = 45° from x", "d_pm_per_V": {"d14": 11.6}, "refractive_indices_for_light_polarised": {"across c": 2.257, "along c": 2.277}, "miller_ratio_pm_per_V": 0.14}, "structure": {"cell": {"a": 5.47, "c": 9.676}, "sites": [["Zn", "4d", 0, 0.5, 0.25], ["Si", "2a", 0, 0, 0], ["S", "8i", 0.2352, 0.2352, 0.1146]], "relaxed_in": "r²SCAN", "starting_structure": "a calculated one, made by putting other elements into a structure from the Materials Project or the Crystallography Open Database and relaxing it with the learned potential PET-OMat"}, "ground_state": {"method": "r²SCAN", "program": "dft", "energy_above_hull_meV_per_atom": 5, "magnetic_order": "none"}, "run_times": {"this_property": ["r²SCAN DFPT Raman tensors and χ⁽²⁾ with their ground state (7 atoms, 3×3×3 k-mesh, 6×6×6 k-mesh for the density and further k-points of its own for the field's response): 47 s on 16 vCPUs (AMD EPYC)."]}}